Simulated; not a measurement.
{"formula": "Cs2W3O9(TeO3)", "space_group": "P6_3", "property": "relaxed structure and ground state", "method": {"name": "revPBE+D3", "program": "dft", "in_general": "The crystal is relaxed with density functional theory in a plane-wave PAW code, using revPBE+D3, with spin. That is revPBE, a GGA functional, with the D3(BJ) correction for dispersion forces. DFT starts from a learned potential's guess (PET-MAD or PET-OMat) where that lies near the starting structure, and from the starting structure too where the guess goes far. A few collinear magnetic orders are tried wherever a moment survives, and the relaxation keeps the starting symmetry unless such an order lowers it. All this is at 0 K, for perfectly ordered crystals, without zero-point energy, spin–orbit coupling or a Hubbard U."}, "structure": {"cell": {"a": 7.4, "c": 12.614}, "sites": [["Cs", "2b", "1/3", "2/3", 0], ["Cs", "2b", "1/3", "2/3", 0.3607], ["W", "6c", 0.146, 0.3378, 0.6681], ["Te", "2a", 0, 0, 0.4325], ["O", "6c", 0.0896, 0.5478, 0.6326], ["O", "6c", 0.1219, 0.248, 0.1762], ["O", "6c", 0.1272, 0.8635, 0.5036], ["O", "6c", 0.1926, 0.3838, 0.8049]], "relaxed_in": "revPBE+D3", "starting_structure": "a measured one from the Crystallography Open Database", "before_relaxation": {"space_group": "P6_3", "cell": {"a": 7.328, "c": 12.408}, "sites": [["Cs", "2b", "1/3", "2/3", 0], ["Cs", "2b", "1/3", "2/3", 0.3569], ["W", "6c", 0.1459, 0.3387, 0.6635], ["Te", "2a", 0, 0, 0.4269], ["O", "6c", 0.0883, 0.5483, 0.6253], ["O", "6c", 0.1226, 0.2493, 0.1731], ["O", "6c", 0.1284, 0.8664, 0.4988], ["O", "6c", 0.1942, 0.39, 0.8012]]}}, "values": {"volume_Å3_per_atom": 16.62, "density_g_per_cm3": 6.31, "formation_energy_eV_per_atom": -1.934, "band_gap_eV": 2.88, "least_direct_gap_eV": 2.9, "magnetic_order": "none"}, "measured": ["Measured at an unlisted temperature: a = 7.328 Å and c = 12.408 Å (Zhao et al., Crystal Growth & Design, 2015; COD 4513481). The relaxed volume is 3.7% larger. In the measured cell, the relaxed fractional coordinates put every atom within 0.06 Å of its measured place."], "notes_on_the_results": {"notes": ["Relaxed Cs₂W₃O₉(TeO₃): space group P6_3, 36 atoms in the primitive cell, 16.62 Å³ per atom, 6.31 g/cm³", "Neighbours: Cs1 has 15 O at 3.06 to 3.76 Å. Cs2 has 15 O (3 at 3.15 and 12 at 3.55 to 3.79 Å) [3 more O at 3.95 Å]. W has 6 O at 1.76 to 2.14 Å [WO₆ octahedron, uneven bonds, angles 80 to 100°]. Te has 3 O at 1.91 Å [TeO₃ trigonal pyramid]. O1 has 2 W at 1.85 and 2.05 Å (140° apart) and 1 Cs at 3.18 Å. O2 has 2 W at 1.84 and 2.05 Å (150° apart) and 2 Cs at 3.48 and 3.55 Å. O3 has 1 Te at 1.91 Å, 1 W at 2.14 Å (Te–O–W 130°) and 3 Cs (1 at 3.15, 1 at 3.69 and 1 at 3.76 Å). O4 has 1 W at 1.76 Å and 3 Cs (1 at 3.06, 1 at 3.77 and 1 at 3.79 Å). The shortest W–W distance is 3.66 Å.", "Formation energy: −1.934 eV per atom, from bcc Cs (space group Im-3m), bcc W (space group Im-3m), trigonal Te (space group P3_121) and O₂ molecules.", "Magnetism: no moments survive from a start with parallel spins.", "Band gap (revPBE+D3): 2.88 eV, indirect, from K to Γ. The least direct gap is 2.90 eV, at Γ."]}, "run_times": {"this_calculation": ["The learned potential PET-MAD, first guess at the structure, which DFT may not use (36 atoms): 14 s on 4 vCPUs (Intel Xeon).", "revPBE+D3 single point, 2 runs (36 atoms): 37 s (75 k-points) and 62 s (18 k-points, spin-polarised) on 4 vCPUs.", "revPBE+D3 relaxation (36 atoms, 18 k-points, 8 steps): 13 s on 16 vCPUs (AMD EPYC).", "revPBE+D3 single point with band energies (36 atoms, 18 k-points, bands at 25 k-points): 14 s on 16 vCPUs (AMD EPYC).", "revPBE+D3 single point with band energies (36 atoms, 18 k-points, bands at 8 k-points): 46 s on 4 vCPUs (Intel Xeon).", "s-dftd3, D3 dispersion energies at several volumes (36 atoms): 1 s on 4 vCPUs (Intel Xeon).", "Together these used 18 vCPU-minutes."]}}